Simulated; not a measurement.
{"formula": "Ba3BP3O12", "space_group": "Ibca", "property": "electric field gradients and quadrupole couplings", "method": {"name": "r²SCAN", "program": "dft", "known_error": "In our tests on 74 crystals, 83 quadrupole couplings of various elements lay typically 10% from the measured ones, and within 25% four times in five, though small ones can be far off."}, "notes": ["The gradients are for atoms at rest. Vzz is the tensor's principal value of largest size. A coupling is the size of eQVzz/h, for the isotope's tabulated quadrupole moment Q (Stone, IAEA, INDC(NDS)-0833, 2021). A site's number counts its element's sites in the structure's order.", "The remaining notes are on the crystal's structure and ground state.", "The gap in r²SCAN is typically 20 to 30% too narrow, by our tests."], "caution": "Some of these results are doubtful; see the notes after them.", "structure": {"cell": {"a": 7.094, "b": 14.318, "c": 22.33}, "sites": [["Ba", "8d", 0.25, 0.0676, 0], ["Ba", "16f", 0.1496, 0.1133, 0.3238], ["B", "8e", 0, 0.25, 0.0833], ["P", "8d", 0.25, 0.3226, 0], ["P", "16f", 0.1624, 0.1231, 0.1597], ["O", "16f", -0.0014, 0.1645, 0.1177], ["O", "16f", 0.0516, 0.0752, 0.2095], ["O", "16f", 0.0982, 0.1175, 0.4719], ["O", "16f", 0.1714, 0.2502, 0.5463], ["O", "16f", 0.2078, 0.2002, 0.8185], ["O", "16f", 0.2284, 0.0516, 0.878]], "relaxed_in": "r²SCAN", "starting_structure": "a measured one from the Crystallography Open Database"}, "values": {"sites": {"Ba1": {"Vzz_1e21_V_per_m2": -9.36, "asymmetry": 0.34, "isotope": "137Ba", "quadrupole_coupling_size_MHz": 53.4, "highest_NQR_line_MHz": 27.2}, "Ba2": {"Vzz_1e21_V_per_m2": 10.6, "asymmetry": 0.45, "isotope": "137Ba", "quadrupole_coupling_size_MHz": 60.4, "highest_NQR_line_MHz": 31.2}, "B": {"Vzz_1e21_V_per_m2": 0.36, "asymmetry": 0.85, "Vzz_axis": "along a", "isotope": "11B", "quadrupole_coupling_size_MHz": 0.352, "highest_NQR_line_MHz": 0.196}, "P1": {"Vzz_1e21_V_per_m2": -3.5, "asymmetry": 0.88}, "P2": {"Vzz_1e21_V_per_m2": 4.73, "asymmetry": 0.23}, "O1": {"Vzz_1e21_V_per_m2": 10.8, "asymmetry": 0.52, "isotope": "17O", "quadrupole_coupling_size_MHz": 6.71, "highest_NQR_line_MHz": 1.92}, "O2": {"Vzz_1e21_V_per_m2": 7.32, "asymmetry": 0.08, "isotope": "17O", "quadrupole_coupling_size_MHz": 4.53, "highest_NQR_line_MHz": 1.36}, "O3": {"Vzz_1e21_V_per_m2": 7.69, "asymmetry": 0.24, "isotope": "17O", "quadrupole_coupling_size_MHz": 4.76, "highest_NQR_line_MHz": 1.41}, "O4": {"Vzz_1e21_V_per_m2": 11.5, "asymmetry": 0.46, "isotope": "17O", "quadrupole_coupling_size_MHz": 7.09, "highest_NQR_line_MHz": 2.05}, "O5": {"Vzz_1e21_V_per_m2": 7.68, "asymmetry": 0.21, "isotope": "17O", "quadrupole_coupling_size_MHz": 4.75, "highest_NQR_line_MHz": 1.41}, "O6": {"Vzz_1e21_V_per_m2": 7.64, "asymmetry": 0.13, "isotope": "17O", "quadrupole_coupling_size_MHz": 4.73, "highest_NQR_line_MHz": 1.41}}}, "ground_state": {"method": "r²SCAN", "program": "dft", "energy_above_hull_meV_per_atom": 3, "magnetic_order": "none"}, "notes_on_the_results": {"notes": ["By Löwdin's projections, B's p orbital along the axis of Vzz holds 0.58 electrons, and the two across it 0.59 each on average. These counts move charge from anions to cations, so they compare only between sites with like neighbours, and to about 0.03 electron. In our tests an imbalance of under 0.2 electron followed the gradient poorly.", "Where the asymmetry is near 1, Vzz's sign and axis say little."]}, "run_times": {"this_property": ["r²SCAN single point with electric field gradients (76 atoms, 40 k-points): 21 s on 16 vCPUs (AMD EPYC).", "r²SCAN single point (76 atoms, 40 k-points): 58 s on 16 vCPUs (AMD EPYC).", "Together these used 21 vCPU-minutes."]}}